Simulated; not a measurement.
{"formula": "Ca3Mg2Ga4", "space_group": "C2/m", "property": "Bader charges", "method": {"name": "r²SCAN, with Bader's analysis of the density", "program": "our DFT code", "known_error": "In our tests on over 100 crystals, our DFT code's and VASP's mean charges of an element differed by 0.01 e in the median, and by about 0.3 e at most, in perchlorates, where our DFT code's match a calculation with all the electrons."}, "notes": ["Sites are numbered by element in the order of the structure's list, and are given only where an element's atoms differ by 0.05 e or more.", "A Bader charge is not an oxidation state: in a salt it's usually smaller, and in an alloy it also counts how the atoms share the space.", "Our own script averages the atoms' charges, and gives any maximum of the density on a bond between two like atoms of a non-metal or metalloid to those atoms.", "Electrons between the atoms, as in an electride, count as an atom's unless the density has a maximum there."], "structure": {"cell": {"a": 11.595, "b": 4.465, "c": 8.865, "beta": 109.56}, "sites": [["Ca", "2a", 0, 0, 0], ["Ca", "4i", 0.3758, 0, 0.3057], ["Mg", "4i", 0.3236, 0, 0.6557], ["Ga", "4i", 0.075, 0, 0.4196], ["Ga", "4i", 0.2684, 0, 0.9366]], "relaxed_in": "r²SCAN", "starting_structure": "a calculated one from the Alexandria database"}, "values": {"mean_charges_e": {"Ca": 1.35, "Mg": 1.31, "Ga": -1.67}, "charges_of_unlike_sites_e": {"Ca1": 1.41, "Ca2": 1.33, "Ga1": -1.99, "Ga2": -1.36}, "mean_basin_volumes_Å3": {"Ca": 15.7, "Mg": 9.4, "Ga": 37.6}}, "ground_state": {"method": "r²SCAN", "program": "our DFT code", "energy_above_hull_meV_per_atom": 40, "magnetic_order": "none"}, "run_times": {"this_property": ["Our DFT code, r²SCAN single point with Bader charges (9 atoms, 480 k-points): 15 s on 16 vCPUs (AMD EPYC)."]}}